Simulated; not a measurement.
{"step": "MoN(CO)2* → Mo(CO)2* + N*", "face": "β-Mo₂N(001)", "about": "Part of a network of reactions for the thermal atomic layer deposition of Mo2N on itself. The slab was cut from the crystal at rev-vdW-DF2's lattice (a = 4.244, c = 7.987 Å), and is 10.3 Å thick, with its lowest 67% of atoms held and Mo and N outermost. In rev-vdW-DF2 it had the lowest surface energy of 12 endings with the film's own formula, of 8 low-index faces that aren't polar, each in its smallest cell. In rev-vdW-DF2's tests of this slab with Cl, CO and an adatom, a finer k-mesh than the energies' moved an energy of adsorption by up to 0.03 eV (1.3%), a wider cell (where the site was the same) by 0.01 eV (0.4%), and more held layers by 0.01 eV (0.6%), where the percentages are of those energies' mean size. In rev-vdW-DF2 3.5% of the bulk crystal's phonon modes are imaginary, down to 125i cm⁻¹, so it may distort, though this slab didn't. By that functional's static energies this ending would take up more N wherever the film is stable, so a lone fragment here binds to a face that would probably be partly covered. Vibrations are taken on a rigid slab, so by the reduced mass the stretch of a bond to one of its N, other than H's, can be a quarter or more too low. The film is taken to be this form of the crystal, though it may grow in another, or be amorphous.", "method": "Plane-wave PAW DFT in our DFT code. rev-vdW-DF2 made the structures and vibrations, from starts that learned potentials proposed, and r²SCAN+rVV10, optB88-vdW and RPBE are single points on those structures. optB88-vdW is close kin to rev-vdW-DF2, so their agreement shows little, and RPBE has no dispersion, so it binds large fragments too weakly. A star marks what is adsorbed. Each fragment is alone in its cell on a clean face, where a film that grows is crowded and rough. Energies are electronic, with no zero-point energy unless they say so. The slab is Mo72N36, with its lowest 72 atoms held, in a cell of 1.08 nm² by 27.5 Å, with a dipole correction. Its k-mesh is 2×2 shifted for structures and 3×3 shifted for energies, which are extrapolated from a Gaussian smearing of 0.2 eV. Each energy had a search for lower electronic states. rev-vdW-DF2's also tested for a magnet, and the other methods have spin only where it found one. Wavenumbers are with the slab held still, so by the reduced mass the stretch of a bond to one of its atoms is too low, by up to about half where that atom is much the lighter. Reactants and products are each at their lowest found, and apart, from runs that aren't among those timed here. Atoms count as bonded within 1.22 times the sum of their covalent radii plus 0.1 Å, and hollows of different stacking aren't told apart.", "search": "The learned potential PET-MAD began 18 scans and 40 guesses with the bonds half made, and refined the lowest, which it also tried at 24 other places. Another learned potential climbed from 32 copies of the lowest tops. A second search began from a low pose of MoN(CO)2* that DFT had relaxed. DFT tried 6 of the lowest paths, and a lower one may exist. Moves between sites and conformers are taken to be faster than the step. One calculator jumped between all these structures, which is the likely cause of any warning on its trajectory's energy.", "known_errors": ["Against 15 barriers of small molecules on Ru, Rh, Ir and NiAl, derived from measurements (three are those of functionals that match molecular beams, one of them RPBE), the mean absolute error was 0.41 eV (46% of the mean size) in rev-vdW-DF2, 0.50 (55%) in r²SCAN+rVV10, 0.35 (39%) in optB88-vdW and 0.16 (18%) in RPBE. On average rev-vdW-DF2 put the 7 from the gas 0.56 eV (77%) too low, the 5 splittings on the surface 0.29 eV (31%) too low and the 3 recombinations 0.28 eV (22%) too high. In rev-vdW-DF2, 29 differences between them of over 0.2 eV (0.87 on average) were 58% off, and 86% had the right sign. So rev-vdW-DF2 missed our pass mark (0.2 eV and 25%, with differences under 50% off and 85% right in sign). RPBE met it. Trends between faces are barely tested. No measured case had a halogen, a precursor or a large ligand, or was on Mo or a silicide.", "In all 26 whole reactions that were checked against tabulated enthalpies (of metal halides, carbonyls and RuO₄), all four methods put the way from the gaseous precursor to the film too far uphill, by a mean 1.6 to 1.9 eV a molecule (47% to 57% of the mean size). Their spread doesn't show this error, and how it's shared among the steps is unknown.", "A random 162 steps were searched again on PET-MAD alone, about three times as hard and from another seed. In rev-vdW-DF2 its top was over 0.1 eV lower (about 14% of a typical barrier) in 24, and that much higher in 11. Only 10 of the lower ones were converged saddles that lead to the products, and those were at most 0.5 eV lower.", "As a test of the program alone, VASP made r²SCAN+rVV10 single points on the same structures for 1099 steps of smaller fragments without spin. Its barriers differed from our DFT code's by a mean 0.004 eV (0.6% of their mean size), and by at most 0.03."], "outcome": "The top is a saddle that was converged on DFT's forces, with a negative curvature along its mode. DFT relaxations from its two sides gave the structures before and after it. Those could stop at 0.05 eV/Å, so either may be a shelf and no true minimum.", "top_above_the_reactants_eV": {"rev-vdW-DF2": 0.75, "r²SCAN+rVV10": 0.81, "optB88-vdW": 0.74, "RPBE": 0.77, "range": "0.07 eV, 9% of their mean size (0.07 eV without RPBE)"}, "reaction_energy_eV": {"rev-vdW-DF2": -0.56, "r²SCAN+rVV10": -0.34, "optB88-vdW": -0.43, "RPBE": -0.38, "range": "0.22 eV, 51% of their mean size (0.22 eV without RPBE)", "signs": "agree"}, "rates": {"about": "By transition-state theory, at kT/h over the highest in free energy of the top and the two sides, with no tunnelling, diffusion or count of equivalent paths. Where two fragments meet, a constant is per site, and is to be multiplied by both coverages. The adsorbate's atoms vibrate harmonically on a rigid slab, with imaginary modes and those under 50 cm⁻¹ raised to that, which understates the entropy of what is loosely bound.", "°C": [200, 300, 400], "forward": {"rev-vdW-DF2_zero_point_change_to_the_top_eV": -0.03, "rev-vdW-DF2_prefactor_over_the_top_at_300_°C_per_s": "1.4e+13", "log10_rate_constant_per_s": {"rev-vdW-DF2": [5.4, 6.8, 7.8], "r²SCAN+rVV10": [4.8, 6.3, 7.4], "optB88-vdW": [5.6, 6.9, 7.9], "RPBE": [5.2, 6.7, 7.7], "range": [0.8, 0.6, 0.5], "range_without_RPBE": [0.8, 0.6, 0.5]}}, "backward": {"rev-vdW-DF2_zero_point_change_to_the_top_eV": 0.03, "rev-vdW-DF2_prefactor_over_the_top_at_300_°C_per_s": "1.7e+13", "log10_rate_constant_per_s": {"rev-vdW-DF2": [-1.0, 1.5, 3.3], "r²SCAN+rVV10": [0.7, 2.9, 4.4], "optB88-vdW": [0.4, 2.7, 4.3], "RPBE": [0.6, 2.8, 4.4], "range": [1.7, 1.4, 1.1], "range_without_RPBE": [1.7, 1.4, 1.1]}}}, "in_rev-vdW-DF2": {"apart": {"MoN(CO)2*": "Mo to 4 Mo and 1 N; C to 1 Mo (×2); O to 1 Mo; N to 2 Mo", "Mo(CO)2*": "Mo to 3 Mo and 1 N; C to 4 Mo; C to 2 Mo; O to 2 Mo", "N*": "N to 4 Mo"}, "along_the_path": {"before": {"eV_against_the_top_on_the_structures_mesh": -0.74, "parting_Mo1–N6_Å": 1.9, "bonded": "Mo to 4 Mo and 1 N; C to 1 Mo (×2); O to 1 Mo; N to 2 Mo"}, "top": {"eV_against_the_top_on_the_structures_mesh": 0.0, "parting_Mo1–N6_Å": 2.7, "bonded": "Mo to 4 Mo and 1 N; C to 1 Mo (×2); O to 1 Mo; N to 3 Mo"}, "after": {"eV_against_the_top_on_the_structures_mesh": -0.38, "parting_Mo1–N6_Å": 3.73, "bonded": "Mo to 3 Mo and 1 N; C to 1 Mo (×2); O to 1 Mo; N to 4 Mo"}}, "at_the_top": {"bonds_to_the_slab_Å": {"Mo1–N(s)": [2.01], "Mo1–Mo(s)": [2.54, 2.73, 2.92, 3.2], "C2–Mo(s)": [1.97], "C4–Mo(s)": [2.23], "O5–Mo(s)": [2.17], "N6–Mo(s)": [1.93, 2.05, 2.61]}, "own_bonds_Å": {"Mo1–C2": 2.25, "Mo1–O3": 2.34, "C2–O3": 1.22, "Mo1–C4": 1.97, "C4–O5": 1.26}, "bader_charge_e": -1.77, "bader_charges_e": {"Mo1": 1.1, "C2": 0.35, "O3": -1.13, "C4": 0.21, "O5": -1.15, "N6": -1.16}, "work_function_eV": {"clean": 4.15, "with_it": 4.64}, "d_band_centre_of_the_bonded_atoms_when_clean_eV": -0.32, "largest_move_of_a_slab_atom_Å": 0.39, "wavenumbers_cm-1": "178i 71 121 127 148 195 235 248 366 373 389 405 412 478 546 557 1388 1592", "structure_Å": "Mo1 0.00 0.00 1.54; C2 1.86 1.20 1.91; O3 1.51 0.95 3.05; C4 -1.88 0.58 1.56; O5 -3.11 0.74 1.75; N6 0.69 -2.53 0.89; Mo(s) -1.00 1.39 -0.33; Mo(s) 1.97 -1.72 -0.31; N(s) 0.55 -0.18 -0.38; Mo(s) -0.92 -1.89 -0.20; Mo(s) 2.04 1.36 -0.04; Mo(s) -3.89 1.25 -0.22; Mo(s) 1.96 -4.50 -0.26"}}, "notes_on_the_results": {"doubts": ["Mo(CO)2* moves an atom of the slab by 1.56 Å, so it doesn't simply lie on the face as that was cut."]}, "run_times": ["a search for a fragment's poses with the learned potential PET-MAD (114 atoms): 1,492 s on 16 vCPUs (AMD EPYC).", "a search for a step's saddles with the learned potential PET-MAD, 2 runs (114 atoms): 1,053 to 1,074 s each on 16 vCPUs (Intel Xeon).", "rev-vdW-DF2 search for a saddle and its ends in our DFT code, with the learned potential PET-MAD choosing the steps, 3 runs (114 atoms): 582 to 2,787 s each on 16 vCPUs (AMD EPYC, Intel Xeon).", "rev-vdW-DF2 relaxation of a slab in our DFT code (108 atoms): 56 s on 16 vCPUs (AMD EPYC).", "rev-vdW-DF2 single point on a slab in our DFT code, with a search for lower electronic states, 3 runs (108 to 114 atoms): 31 to 1,487 s each on 16 vCPUs (AMD EPYC, Intel Xeon).", "r²SCAN+rVV10 single point on a slab in our DFT code, with a search for lower electronic states, 2 runs (108 to 114 atoms): 227 to 340 s each on 16 vCPUs (AMD EPYC).", "optB88-vdW single point on a slab in our DFT code, with a search for lower electronic states, 2 runs (108 to 114 atoms): 80 to 95 s each on 16 vCPUs (AMD EPYC, Intel Xeon).", "RPBE single point on a slab in our DFT code, with a search for lower electronic states, 2 runs (108 to 114 atoms): 122 to 314 s each on 16 vCPUs (Intel Xeon).", "searches for saddles and their ends with a learned potential, and not DFT (114 atoms): 25 s on one shared H100.", "rev-vdW-DF2 force constants of an adsorbate by finite differences in our DFT code (114 atoms): 2,353 s on 16 vCPUs (Intel Xeon)."]}